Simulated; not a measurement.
{"formula": "SrNiP", "space_group": "P6_3/mmc", "property": "Bader charges", "method": {"name": "r²SCAN, with Bader's analysis of the density", "program": "our DFT code", "known_error": "In our tests on over 100 crystals, our DFT code's and VASP's mean charges of an element differed by 0.01 e in the median, and by about 0.3 e at most, in perchlorates, where our DFT code's match a calculation with all the electrons."}, "notes": ["A Bader charge is not an oxidation state: in a salt it's usually smaller, and in an alloy it also counts how the atoms share the space.", "Our own script averages the atoms' charges, and gives any maximum of the density on a bond between two like atoms of a non-metal or metalloid to those atoms.", "Electrons between the atoms, as in an electride, count as an atom's unless the density has a maximum there."], "caution": "The crystal's structure or ground state is in some doubt; see the notes after the results.", "values": {"mean_charges_e": {"Sr": 1.38, "Ni": -0.25, "P": -1.13}, "mean_basin_volumes_Å3": {"Sr": 18.3, "Ni": 17.0, "P": 24.2}}, "structure": {"cell": {"a": 3.899, "c": 9.037}, "sites": [["Sr", "2a", 0, 0, 0], ["Ni", "2c", "1/3", "2/3", 0.25], ["P", "2d", "1/3", "2/3", 0.75]], "relaxed_in": "r²SCAN", "starting_structure": "a calculated one from the Alexandria database"}, "ground_state": {"method": "r²SCAN", "program": "our DFT code", "energy_above_hull_meV_per_atom": 53, "magnetic_order": "none"}, "notes_on_the_results": {"notes": ["The remaining notes are on the crystal's structure and ground state.", "The crystal lies 53 meV per atom above another structure of this formula, one built by analogy with a form of BaPdP, in space group Cmce."]}, "run_times": {"this_property": ["Our DFT code, r²SCAN single point with Bader charges (6 atoms, 1,014 k-points): 19 s on 4 vCPUs (Intel Xeon)."]}}